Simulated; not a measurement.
{"molecule": "GaCl2(AsH3)", "what": "The cross section and rate for the ionisation of (arsine)dichlorogallium by electrons, with its polarisability, in the gas", "formula": "H3AsCl2Ga", "ligands": {"AsH3": "arsine"}, "about": "Each species is calculated as one molecule in vacuum, in its lowest form found. Molecules are chosen to fill series, and some have never been made.", "series": ["The ions of MCl2(AsH3), in the gas", "The ions of Ga(AsH3)X2, in the gas", "The ions of GaCl2L (L neutral), in the gas", "The ions of GaClₙ(AsH3), in the gas"], "method": {"structure": "The lowest form found of the neutral, a doublet, from starts that the learned potential OrbMol-v2 proposed. It was relaxed in ωB97X-D3(BJ), in PySCF.", "cross_section": "The binary-encounter-Bethe (BEB) model of Kim and Rudd (Phys. Rev. A 50, 3954), a formula with no fitted constant, on the binding and kinetic energies of Hartree–Fock orbitals from PySCF 2.15.1. Those are in def2-TZVP. The level with the largest share (97%) of the orbital that ωB97X-D3(BJ)'s ion lacks is moved to ωB97M-V's vertical ionisation energy, as is any that lies above that, and the others keep Hartree–Fock's energies, which are often too deep. The rates depend strongly on those levels, so they're rougher than the peak. It's the total over all the ions that a collision gives, but leaves out excitation followed by autoionisation. Orbitals of like energies are listed together. Atoms beyond Ne have that basis uncontracted, and SBKJC core potentials, after Huo and Kim (Chem. Phys. Lett. 319, 576). Ionisation from those cores is left out.", "on_G₀W₀'s_levels": "The same sum, on ωB97X-D3(BJ)'s orbitals in that basis, with their binding energies from PySCF's G₀W₀ (density-fitted, by analytic continuation), and with no level moved. Each estimates a band of the photoelectron spectrum, without spin–orbit coupling, though beyond about 20 eV a real band often breaks up into satellites. Levels that DFT puts deeper than 40 eV only keep DFT's energies, and are marked so. A level's make-up is Löwdin's, in the free atoms' orbitals. Each spin has levels of its own, which only roughly stand for the ion's multiplets.", "dipole_and_polarisability": "ωB97M-V without its VV10 term, in PySCF, with all electrons in x2c-TZVPPall and diffuse functions. The polarisability is the electronic part alone, from the dipole in small static fields."}, "checks_against_measurements": ["On 13 measured peak cross sections of main-group molecules (etchants, CO2 and halides of Si, Ga, Ge and Sn), BEB on Hartree–Fock's levels is off by a mean of 1.54 Å² (20.6%), and it misses the limits that were set beforehand (20% in values, 50% in their differences, and 85% of those with the right sign). Its mean signed error is -9.8%, and its largest is 3.71 Å². Its differences between related molecules are 38% off, and 10 of the 11 that are clearly not zero have the right sign. On those 13, BEB on G₀W₀'s levels is off by 22.7%, and misses the limits too. On 7 more (alcohols, oxides of nitrogen and C2H2), which are too few to judge, the two are off by 12.5% and 20.6%, or 16.1% and 19.5% with a rough value for SiMe4.", "The rates, and the cross sections away from the peak, aren't checked.", "On 240 measured photoelectron bands up to 20 eV, of 50 small closed-shell molecules with no metal (matched in order), G₀W₀ is off by a mean of 0.24 eV (1.6%) and at most 1.0 eV, which passes the limit of 3% that was set beforehand. On 58 measured first bands of closed shells, many with heavy atoms, G₀W₀ is off by a mean of 0.15 eV (1.3%) and at most 0.5 eV, which passes the limit of 3% that was set beforehand. Radicals' aren't checked.", "On 16 measured polarisabilities (of hydrides, halides, three metallocenes and OsO4), ωB97M-V is off by a mean of 0.31 Å³ (3.6%), which passes the limit of 6% that was set beforehand, as do its trends. It had no case like this one, so this counts as unchecked."], "vertical_ionisation_energy_eV": {"ωB97M-V": 8.04, "PBE0-D3(BJ)": 8.01, "r²SCAN-D4": 8.07, "B2GP-PLYP-D3(BJ)": 7.97, "CCSD(T)": 7.99}, "Hartree–Fock_orbitals_[binding_eV,kinetic_eV,electrons]": [[8.6, 22.4, 1, "moved to the ionisation energy"], [11.4, 23.5, 2], [11.7, 24.8, 2], [12.0, 23.8, 2], [12.2, 22.8, 1], [12.6, 21.9, 1], [12.8, 26.1, 1], [13.1, 19.9, 2], [13.4, 25.9, 1], [15.3, 15.2, 4], [15.7, 18.8, 1], [16.5, 19.0, 1], [24.7, 10.7, 2], [28.3, 29.1, 2], [28.7, 23.2, 2], [32.9, 347.5, 10], [124.1, 166.7, 6], [180.0, 88.6, 2]], "BEB_cross_section_Å²": {"10 eV": 0.275, "12 eV": 0.639, "15 eV": 2.46, "20 eV": 6.04, "30 eV": 10.5, "50 eV": 13.7, "70 eV": 14.1, "100 eV": 13.4, "200 eV": 10.4, "500 eV": 6.07, "1000 eV": 3.71}, "its_peak": {"eV": 66, "Å²": 14.1}, "BEB_rate_coefficient_for_Maxwellian_electrons_m³_per_s": {"kT = 2 eV": {"value": 4.8e-16, "with_the_methods'_highest_and_lowest_ionisation_energies": [4.7e-16, 4.9e-16]}, "kT = 3 eV": {"value": 3.5e-15, "with_the_methods'_highest_and_lowest_ionisation_energies": [3.5e-15, 3.6e-15]}, "kT = 5 eV": {"value": 2.2e-14, "with_the_methods'_highest_and_lowest_ionisation_energies": [2.2e-14, 2.2e-14]}, "kT = 10 eV": {"value": 1.1e-13, "with_the_methods'_highest_and_lowest_ionisation_energies": [1.1e-13, 1.1e-13]}}, "on_G₀W₀'s_levels": {"G₀W₀_levels_[binding_eV,kinetic_eV,electrons,make-up]": [[8.1, 24.5, 1, "33% Ga 4s, 27% Ga 4p"], [10.8, 25.0, 2, "68% Cl 3p, 21% As 4p"], [11.0, 25.3, 3, "99% Cl 3p"], [11.4, 24.0, 2, "94% Cl 3p"], [11.7, 22.7, 1, "87% Cl 3p"], [12.1, 27.4, 1, "86% Cl 3p"], [12.3, 20.9, 2, "52% Cl 3p, 24% As 4p"], [12.5, 26.6, 1, "83% Cl 3p"], [14.7, 15.3, 4, "50% H 1s, 46% As 4p"], [14.8, 19.6, 1, "42% Cl 3p, 26% Ga 4s"], [15.2, 19.7, 1, "39% Cl 3p, 35% Ga 4s"], [22.2, 13.8, 2, "59% As 4s, 32% H 1s"], [24.1, 91.8, 3, "68% Cl 3s, 20% Ga 3d"], [24.4, 97.2, 1, "63% Cl 3s, 23% Ga 3d"], [26.7, 274.6, 4, "79% Ga 3d"], [26.7, 352.6, 6, "99% Ga 3d"], [105.9, 165.6, 6, "100% Ga 3p", "DFT's"], [156.8, 87.9, 2, "100% Ga 3s", "DFT's"]], "BEB_cross_section_Å²": {"10 eV": 0.25, "12 eV": 0.904, "15 eV": 3.17, "20 eV": 7.12, "30 eV": 11.9, "50 eV": 15.2, "70 eV": 15.5, "100 eV": 14.6, "200 eV": 11.3, "500 eV": 6.67, "1000 eV": 4.09}, "its_peak": {"eV": 64, "Å²": 15.5}, "BEB_rate_coefficient_for_Maxwellian_electrons_m³_per_s": {"kT = 2 eV": 5.8e-16, "kT = 3 eV": 4.3e-15, "kT = 5 eV": 2.6e-14, "kT = 10 eV": 1.2e-13}, "agreement": "Its first level, at 8.10 eV, is 1% above ωB97M-V's vertical ionisation energy. Its peak is 10% above that on Hartree–Fock's levels, and its rate at kT = 3 eV is 22% above theirs."}, "in_ωB97M-V": {"dipole_moment_D": 4.87, "mean_polarisability_Å³": 14.7}, "atoms_in_ωB97X-D3(BJ)_Å": "Ga 0.000 0.000 0.000; Cl -0.402 0.374 2.122; Cl 0.346 1.819 -1.171; As 2.544 -0.454 0.389; H 3.470 -0.682 -0.771; H 2.987 -1.587 1.269; H 3.273 0.672 1.061", "run_times": ["ωB97X-D3(BJ) relaxations of a neutral species, with its vibrations, and its single points in four functionals and with spin–orbit coupling, and its ions at that structure, its Hartree–Fock orbitals and its dipole in small fields, in PySCF (7 atoms): 692 s on 4 vCPUs (AMD EPYC).", "ωB97X-D3(BJ) single points of a neutral and its cation, with the neutral's Hartree–Fock orbitals and G0W0 levels, in PySCF (7 atoms): 157 s on 4 vCPUs (AMD EPYC)."]}